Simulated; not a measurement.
{"material": "amorphous As₃₈Te₆₂", "family": "selector and phase-change alloys", "design": {"base": "Te", "second": "As", "second_percent": 38, "third": null, "third_percent": 0, "fourth": null, "fourth_percent": 0}, "nominal_atomic_percent": {"As": 38.0, "Te": 62.0}, "method": "One cell of this glass, which learned potentials quenched from the melt and DFT then relaxed. One cell's values scatter about the glass's. The melts were cooled under a load, which was chosen to bring six trial glasses near their measured densities. So fast a quench leaves more disorder than a real glass has, and the composition may really crystallise or unmix. VASP then calculated the cells in r²SCAN+rVV10 at one k-point, without spin. A learned potential proposes how the ions follow a strain or a field, and directions in which it slides are pinned. That can leave one cell's modulus a fifth too high. The moduli are Voigt's averages, an upper bound. Neighbours are counted within 0.4 Å of the sum of their covalent radii but not across four-membered rings, and their means are over the atoms. The mean bond length averages each kind of bond's median. The formation energy is from the elements' crystals and molecules, with no correction. The electrons' responses are plain r²SCAN's. The spectrum is of independent electrons on a finer mesh, with the empty bands raised by HSE06's shift. Tauc's line is fitted where α is 100,000 to 400,000 per cm. The index is at 1550 nm, from that spectrum alone. The index leaves out the defects' absorption, below the Tauc gap or under 0.25 eV in r²SCAN. A nearly gapless cell's index can be a fifth from the others'.", "check_against_measurements": {"summary": "Against measurements on chalcogenide films and glasses, this method's mean error, and its root-mean-square error in a change, were: density 3% low and 4% (32 cases, and 1 with no value); Young's modulus 14% low and 20% (32 cases); index 7% high and 11% (18 cases); dielectric constant κ 4% high and 24% (8 cases, and 2 with no value); Tauc gap 22% low and 29% (27 cases). Over amorphous materials of all sorts, they were 1% high and 2% for 50 bond lengths, and 1% high and 13% for 53 coordination numbers. Between like materials the Tauc gap did no better than predicting no change. There were too few cases to judge dielectric constant κ. No formation energy or thermal conductivity was compared.", "properties": {"density": {"bar": "met", "least_change_taken_as_resolved": "10%"}, "Young's modulus": {"bar": "missed, with an error in a change of 20%, against a bar of 13% and 44% for predicting no change", "least_change_taken_as_resolved": "22%"}, "refractive index": {"bar": "missed, with an error in a change of 11%, against a bar of 3.5% and 22% for predicting no change", "least_change_taken_as_resolved": "13%"}, "mean bond length": {"bar": "missed, with an error in a change of 2.7% among films, against a bar of 2% and 22% for predicting no change", "least_change_taken_as_resolved": "4%"}, "mean coordination number": {"bar": "missed, with an error in a change of 13% (15% among films), against a bar of 10% and 69% for predicting no change", "least_change_taken_as_resolved": "17%"}}, "failed": {"Tauc gap, between like materials": "an error in a change of 29%, against a bar of 9% and 24% for predicting no change"}}, "atoms_in_the_cell": {"As": 38, "Te": 62}, "density_g_per_cm3": 5.541, "youngs_modulus_gpa": 21.376, "mean_coordination": 2.5, "mean_bond_length_angstrom": 2.681, "formation_energy_ev_per_atom": 0.111, "bulk_modulus_gpa": 16.493, "shear_modulus_gpa": 8.324, "failures": [], "structure_from_the_learned_potential": {"cubic_cell_side_angstrom": 14.708, "positions_angstrom": {"As": [[14.383, 14.519, 2.866], [6.908, 1.791, 0.721], [3.434, 2.142, 2.585], [4.575, 0.058, 13.572], [11.893, 12.968, 2.544], [8.109, 3.34, 2.208], [2.156, 9.234, 3.471], [14.37, 1.647, 8.111], [12.436, 11.119, 6.659], [0.256, 13.31, 10.331], [6.133, 0.805, 6.02], [11.865, 8.712, 12.985], [0.19, 1.044, 10.467], [3.299, 3.104, 10.279], [3.996, 5.464, 9.995], [7.095, 8.724, 1.968], [13.343, 9.823, 4.774], [7.376, 9.586, 14.358], [4.305, 3.682, 0.882], [6.412, 5.691, 10.4], [11.311, 5.482, 11.068], [6.674, 13.339, 7.241], [3.606, 9.992, 1.608], [2.747, 13.408, 12.607], [1.265, 4.089, 11.367], [11.26, 8.553, 4.447], [14.446, 10.795, 8.125], [11.374, 4.878, 13.44], [4.832, 7.836, 1.423], [3.989, 11.276, 12.246], [5.154, 11.773, 10.089], [2.024, 5.385, 7.486], [12.676, 4.684, 6.576], [13.527, 11.007, 2.582], [8.601, 1.478, 3.76], [7.172, 12.894, 11.205], [13.214, 3.762, 8.799], [1.935, 12.77, 0.191]], "Te": [[2.429, 2.801, 7.813], [0.942, 8.892, 6.843], [13.435, 6.603, 13.513], [9.218, 5.849, 4.324], [0.305, 5.236, 5.496], [0.239, 1.883, 4.476], [6.679, 5.459, 13.152], [8.222, 13.174, 5.147], [4.378, 3.471, 4.702], [14.46, 3.488, 2.238], [4.925, 8.219, 6.174], [5.363, 0.389, 2.379], [9.03, 0.335, 1.305], [11.903, 7.016, 7.515], [12.858, 9.714, 10.739], [12.484, 13.722, 0.043], [10.581, 12.147, 13.207], [9.349, 14.586, 12.754], [0.237, 5.662, 9.479], [1.903, 10.04, 11.144], [3.328, 6.954, 4.246], [2.853, 5.944, 12.35], [5.244, 8.158, 13.474], [11.035, 9.069, 1.847], [9.467, 3.822, 10.164], [13.209, 2.925, 13.54], [7.561, 9.834, 7.7], [4.212, 11.648, 5.663], [11.863, 0.327, 8.095], [6.179, 4.963, 3.07], [6.568, 2.336, 8.151], [6.061, 8.26, 10.215], [3.699, 14.433, 5.52], [2.338, 5.423, 1.235], [9.361, 5.832, 7.314], [5.309, 11.467, 3.001], [9.774, 7.293, 12.207], [5.814, 0.774, 11.342], [0.384, 8.076, 1.937], [8.649, 10.521, 11.433], [8.43, 14.0, 9.137], [1.251, 9.01, 13.864], [12.486, 0.933, 11.626], [11.894, 6.125, 3.599], [14.419, 11.516, 14.072], [8.427, 3.119, 12.655], [12.357, 12.77, 9.908], [11.064, 2.035, 4.42], [8.651, 10.42, 5.245], [9.709, 11.471, 2.093], [6.052, 4.902, 7.251], [1.198, 12.99, 7.894], [1.031, 0.494, 0.675], [10.07, 9.958, 9.13], [3.283, 8.761, 8.54], [6.352, 11.927, 14.688], [0.892, 12.379, 3.719], [4.162, 14.124, 9.51], [12.321, 13.601, 5.716], [11.892, 2.305, 1.705], [3.149, 2.301, 13.565], [8.335, 6.491, 1.344]]}}, "structure_relaxed_by_dft": {"cubic_cell_side_angstrom": 14.773, "positions_angstrom": {"As": [[13.99, 0.131, 3.549], [6.955, 1.866, 0.562], [3.572, 2.034, 2.655], [4.344, 0.07, 13.649], [11.732, 12.929, 2.672], [8.123, 3.504, 2.025], [2.162, 9.486, 3.459], [0.057, 1.57, 8.343], [12.25, 11.44, 6.64], [14.596, 13.233, 10.578], [6.153, 0.67, 6.109], [12.274, 8.562, 13.245], [0.184, 0.893, 10.794], [3.599, 3.344, 10.642], [4.098, 5.757, 10.209], [6.911, 8.746, 1.854], [12.991, 9.844, 4.921], [7.437, 9.752, 14.367], [4.246, 3.529, 0.813], [6.553, 5.8, 10.015], [11.72, 5.219, 11.333], [6.816, 13.246, 7.187], [3.5, 10.18, 1.459], [2.619, 13.316, 12.769], [1.498, 4.125, 11.709], [10.939, 8.65, 4.332], [14.166, 10.715, 8.149], [11.37, 4.746, 13.701], [4.674, 7.994, 1.08], [4.14, 11.365, 12.677], [5.047, 11.678, 10.354], [2.358, 5.396, 7.848], [13.22, 4.463, 6.6], [13.444, 11.08, 2.825], [8.35, 1.614, 3.607], [7.169, 12.836, 11.245], [13.573, 3.64, 8.879], [1.864, 12.784, 0.331]], "Te": [[2.764, 2.668, 8.24], [0.572, 8.928, 6.615], [13.51, 6.316, 13.961], [9.524, 5.517, 4.472], [0.777, 5.324, 5.709], [0.518, 2.148, 4.715], [6.913, 5.614, 13.291], [8.293, 13.44, 5.05], [4.572, 3.542, 4.621], [0.002, 3.685, 2.364], [4.909, 8.308, 6.454], [5.61, 0.389, 2.296], [9.167, 0.495, 1.272], [12.275, 6.797, 7.457], [13.257, 9.175, 10.882], [12.5, 13.713, 0.257], [10.694, 11.996, 12.297], [9.366, 14.436, 12.686], [0.448, 5.648, 9.678], [1.258, 9.526, 11.165], [3.49, 7.346, 4.277], [3.184, 5.859, 12.748], [5.415, 8.383, 13.291], [11.034, 9.099, 1.721], [9.694, 3.847, 10.304], [13.202, 2.851, 13.948], [8.163, 9.817, 7.189], [4.232, 11.748, 5.563], [12.041, 0.946, 7.996], [6.206, 5.085, 2.999], [6.942, 2.166, 8.232], [6.25, 8.386, 9.737], [3.61, 14.483, 5.622], [2.362, 5.336, 1.433], [9.743, 5.739, 7.368], [5.239, 11.536, 2.939], [10.35, 7.445, 11.793], [5.655, 0.66, 11.392], [0.374, 8.04, 2.186], [8.491, 10.434, 11.189], [8.388, 14.067, 9.169], [1.178, 8.832, 14.006], [12.477, 0.991, 11.826], [12.038, 6.259, 3.624], [14.593, 11.278, 14.358], [8.351, 3.151, 12.65], [11.971, 13.304, 9.867], [10.69, 2.59, 4.653], [8.655, 10.656, 4.638], [9.764, 11.582, 1.502], [6.334, 4.834, 7.426], [0.935, 12.851, 8.211], [0.252, 0.166, 0.532], [10.799, 9.875, 8.196], [2.791, 8.538, 8.396], [6.129, 12.131, 14.35], [0.486, 12.655, 4.103], [4.076, 14.006, 9.593], [11.876, 14.713, 5.4], [11.956, 2.606, 2.043], [2.629, 2.038, 14.082], [8.392, 6.826, 0.667]]}}, "run_times": ["melt and quench on a learned NEP in LAMMPS, and an anneal on PET-MAD-S 1.6, 6 runs (100 atoms): 661 to 694 s each on 4 vCPUs (Intel Xeon).", "r²SCAN+rVV10 relaxation in VASP, 6 runs (100 atoms): 1,361 to 3,893 s each on 16 vCPUs (AMD EPYC, Intel Xeon).", "r²SCAN response to a field in VASP, with no result, 3 runs: 74 to 11,698 s each on 16 vCPUs (AMD EPYC, Intel Xeon).", "r²SCAN+rVV10 elastic constants in VASP, 5 runs (100 atoms): 885 to 1,759 s each on 16 vCPUs (AMD EPYC, Intel Xeon).", "HSE06 levels in VASP, 4 runs (100 atoms): 166 to 218 s each on 16 vCPUs (AMD EPYC, Intel Xeon).", "r²SCAN optical spectrum in VASP, 4 runs (100 atoms): 454 to 770 s each on 16 vCPUs (AMD EPYC, Intel Xeon).", "r²SCAN response to a field in VASP (100 atoms): 4,626 s on 16 vCPUs (AMD EPYC).", "r²SCAN+rVV10 force constants in VASP (100 atoms): 753 s on 16 vCPUs (Intel Xeon).", "r²SCAN+rVV10 elastic constants in VASP, with no result: 1,554 s on 16 vCPUs (Intel Xeon)."]}